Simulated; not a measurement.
{"material": "Ir(111) on GeO₂(0001) (quartz structure)", "family": "metal films on oxides and halides", "design": {"metal": "Ir(111)", "substrate": "GeO2(0001)"}, "interface": "Ir(111) on GeO₂(0001) (quartz structure)", "metal_structure": "fcc", "model": "A clean film on a clean face, at 0 K. It is strained to a common cell with at least six of its atoms to a layer, and never to a smaller one or a multiple of that, even where the two lattices match, so it usually meets the face at many different sites. The work of adhesion is the work to part them, or twice the metal's surface energy if that is less. The contact angle follows from it by the Young–Dupré equation.", "method": "r²SCAN+rVV10 with PAW at 450 eV, in the DFT code. The learned potential PET-MAD searched for the face's reconstruction and the film's placing, and DFT relaxed the lowest that it found, with the ceramic's lower half held and the film's outer layers rigid. There is no dipole correction. Each material's crystal and surface energy, and an insulator's band edges, were calculated once beforehand, and aren't among this design's timed runs.", "check_against_measurements": {"summary": "The work of adhesion was compared with published wetting, mostly read at second hand (Harding 1970, Ogino 1973, Li 1992, Gladkikh 2015, and others). Nearly all is of liquid drops, whose works were divided by 0.78, the median ratio of the liquids' measured tensions to the calculated surface energies. On 46 pairs, changes were 0.73 J/m² off, against 0.84 for predicting none, but changes of substrate alone were no better than predicting none, and Fe, Co and Ni on silica came out about 1 J/m² too low. So the least change is supported only for a change of metal. A single contact angle, fitted to all pairs, does better, at 0.60. Pairs that reacted in the laboratory were left out, though some are allowed here, such as Ti on MgO. The angle was not scored, and the height and the barrier are unchecked. Three pairs that were found later, on Y₂O₃ and BaTiO₃, were missed by 0.4 to 0.6 J/m², and leave those figures nearly as they are. Only 16 of the listed crystals were compared, so the rest are unchecked, as are films of Sb, Bi and compounds.", "properties": {"work of adhesion": {"bar": "missed, with an error in a change of 0.73 J/m² where at most 0.45 was allowed, and 73% of signs right where 80% were needed", "least_change_taken_as_resolved": "0.8 J/m²"}}, "failed": {"a work of adhesion's change between two substrates": "an error in a change of 0.68 J/m², against a bar of 0.45 and 0.60 for predicting no change"}}, "warnings": ["A barrier below about 1 eV may be no barrier at all, since r²SCAN's Fermi level stops near its own conduction edge, which lies up to 0.8 eV below HSE06's."], "work_of_adhesion_J_per_m2": 0.45, "work_to_part_J_per_m2": 0.45, "work_to_part_before_sides_relax_J_per_m2": 0.45, "work_to_part_by_PET_MAD_J_per_m2": 0.14, "given_back_as_sides_relax_J_per_m2": {"film": 0.0, "ceramic": 0.01}, "contact_angle_degrees": 148, "metal_surface_energy_J_per_m2": 2.91, "ceramic_surface_energy_mean_of_both_faces_J_per_m2": 1.03, "first_layer_above_highest_ceramic_atom_angstrom": 2.98, "first_layer_to_nearest_ceramic_atom": {"Ir–O": {"least_angstrom": 2.99, "mean_angstrom": 3.35, "film_atoms": 13, "film_atoms_near_the_least": 6, "near_means_within_angstrom": 0.35}, "Ir–Ge": {"least_angstrom": 3.85, "mean_angstrom": 4.03, "film_atoms": 13, "film_atoms_near_the_least": 10, "near_means_within_angstrom": 0.35}}, "in_the_top_angstrom_of_a_cell_of_the_bare_face": "3 O and 2 Ge", "area_angstrom2": 84.0, "film_principal_strains": [0.0074, 0.0074], "angle_as_laid_between_film_shortest_in_plane_bond_and_face_shortest_repeat_degrees": 13.9, "k_mesh": [3, 3, 1], "electron_barrier_with_HSE06_edges_eV": 0.93, "ceramic_HSE06_gap_on_its_mesh_eV": 5.49, "barrier_range_over_the_middle_atoms_eV": 0.14, "barrier_definition": "The bulk's HSE06 conduction edge, lined up on the electrostatic potential at the slab's middle atoms, less the slab's r²SCAN+rVV10 Fermi level. The range is the span of those atoms' line-ups. That span is between single sites of a thin, relaxed slab, and isn't the mean's error. In 173 test designs the innermost atoms alone moved the mean by at most about 0.25 eV.", "bulk_HSE06_and_r2SCAN_edges_seconds_on_16_CPUs": 22, "structure_relaxed_by_PET_MAD": {"cell_angstrom": [[-4.924, 8.528, 0.0], [-9.848, 0.0, 0.0], [0.0, 0.0, 35.198]], "elements": ["O", "O", "O", "O", "Ge", "Ge", "Ge", "Ge", "O", "O", "O", "O", "O", "O", "O", "O", "Ge", "Ge", "Ge", "Ge", "O", "O", "O", "O", "O", "O", "O", "O", "Ge", "Ge", "Ge", "Ge", "O", "O", "O", "O", "O", "O", "O", "O", "Ge", "Ge", "Ge", "Ge", "O", "O", "O", "O", "O", "O", "O", "O", "Ge", "Ge", "Ge", "Ge", "O", "O", "O", "O", "O", "O", "O", "O", "Ge", "Ge", "Ge", "Ge", "O", "O", "O", "O", "O", "O", "O", "O", "Ge", "Ge", "Ge", "Ge", "O", "O", "O", "O", "O", "O", "O", "O", "Ge", "Ge", "Ge", "Ge", "O", "O", "O", "O", "O", "O", "O", "O", "Ge", "Ge", "Ge", "Ge", "O", "O", "O", "O", "Ir", "Ir", "Ir", "Ir", "Ir", "Ir", "Ir", "Ir", "Ir", "Ir", "Ir", "Ir", "Ir", "Ir", "Ir", "Ir", "Ir", "Ir", "Ir", "Ir", "Ir", "Ir", "Ir", "Ir", "Ir", "Ir", "Ir", "Ir", "Ir", "Ir", "Ir", "Ir", "Ir", "Ir", "Ir", "Ir", "Ir", "Ir", "Ir", "Ir", "Ir", "Ir", "Ir", "Ir", "Ir", "Ir", "Ir", "Ir", "Ir", "Ir", "Ir", "Ir"], "positions_angstrom": [[-6.889, 6.509, 5.597], [-11.812, 6.509, 5.597], [-4.427, 2.244, 5.597], [-9.351, 2.244, 5.597], [-6.109, 7.956, 6.151], [-11.033, 7.956, 6.151], [-3.647, 3.692, 6.151], [-8.571, 3.692, 6.151], [-9.378, 7.963, 5.665], [-14.302, 7.963, 5.665], [-6.916, 3.699, 5.665], [-11.84, 3.699, 5.665], [-2.035, 0.789, 5.5], [-6.959, 0.789, 5.5], [-4.497, 5.053, 5.5], [-9.421, 5.053, 5.5], [-3.617, 0.853, 6.218], [-8.541, 0.853, 6.218], [-6.079, 5.117, 6.218], [-11.003, 5.117, 6.218], [-3.665, 3.722, 7.902], [-8.588, 3.722, 7.902], [-6.127, 7.986, 7.902], [-11.05, 7.986, 7.902], [-3.558, 0.937, 7.98], [-8.482, 0.937, 7.98], [-6.02, 5.201, 7.98], [-10.943, 5.201, 7.98], [-7.49, 8.366, 8.916], [-12.414, 8.366, 8.916], [-5.028, 4.102, 8.916], [-9.952, 4.102, 8.916], [-6.074, 2.77, 9.336], [-10.998, 2.77, 9.336], [-8.536, 7.034, 9.336], [-13.46, 7.034, 9.336], [-1.874, 0.345, 10.434], [-6.797, 0.345, 10.434], [-4.336, 4.609, 10.434], [-9.259, 4.609, 10.434], [-1.106, 1.858, 10.822], [-6.03, 1.858, 10.822], [-3.568, 6.122, 10.822], [-8.492, 6.122, 10.822], [-4.37, 1.641, 11.302], [-9.293, 1.641, 11.302], [-6.831, 5.905, 11.302], [-11.755, 5.905, 11.302], [-1.908, 2.592, 12.193], [-6.832, 2.592, 12.193], [-4.37, 6.856, 12.193], [-9.293, 6.856, 12.193], [-3.562, 2.358, 12.684], [-8.486, 2.358, 12.684], [-6.024, 6.622, 12.684], [-10.948, 6.622, 12.684], [-4.097, 3.923, 13.248], [-9.064, 3.904, 13.245], [-6.545, 8.186, 13.269], [-11.506, 8.182, 13.235], [-3.746, 1.305, 14.079], [-8.677, 1.303, 14.083], [-6.222, 5.555, 14.07], [-11.138, 5.574, 14.085], [-7.629, 8.54, 14.588], [-12.578, 8.513, 14.568], [-5.184, 4.255, 14.57], [-10.129, 4.249, 14.58], [-6.086, 2.813, 14.972], [-11.087, 2.866, 15.053], [-8.567, 7.119, 14.977], [-13.487, 7.081, 14.991], [-1.979, 0.451, 16.129], [-6.87, 0.401, 16.082], [-4.441, 4.686, 16.102], [-9.32, 4.675, 16.075], [-1.35, 2.018, 16.561], [-6.212, 1.962, 16.473], [-3.782, 6.247, 16.502], [-8.695, 6.249, 16.463], [-4.786, 1.654, 17.463], [-9.758, 1.734, 17.536], [-7.248, 5.961, 17.421], [-12.226, 5.899, 17.509], [-2.336, 2.971, 17.657], [-7.235, 2.944, 17.5], [-4.767, 7.276, 17.523], [-9.731, 7.193, 17.511], [-4.863, 1.54, 19.207], [-9.795, 1.556, 19.275], [-7.313, 5.814, 19.16], [-12.254, 5.804, 19.254], [-5.72, 2.875, 19.931], [-10.655, 2.83, 20.111], [-8.169, 7.134, 19.914], [-13.108, 7.143, 19.972], [-5.668, 0.098, 19.754], [-0.746, 0.104, 19.801], [-8.13, 4.38, 19.714], [-3.175, 4.385, 19.913], [-9.771, 7.191, 19.246], [-4.842, 7.216, 19.257], [-7.308, 2.938, 19.232], [-2.391, 2.935, 19.397], [-8.17, 1.563, 19.863], [-3.29, 1.549, 19.935], [-10.634, 5.812, 19.862], [-5.705, 5.805, 19.798], [-13.005, 11.726, 23.153], [-14.906, 13.695, 23.145], [-11.874, 7.136, 23.15], [-17.558, 13.042, 23.141], [-13.76, 9.103, 23.151], [-14.524, 6.48, 23.154], [-10.355, 12.379, 23.146], [-15.654, 11.072, 23.128], [-16.415, 8.448, 23.145], [-7.328, 5.821, 23.153], [-18.313, 10.407, 23.141], [-9.22, 7.788, 23.151], [-11.114, 9.756, 23.151], [-11.871, 12.822, 25.318], [-8.842, 6.26, 25.319], [-10.733, 8.228, 25.316], [-11.496, 5.602, 25.314], [-12.628, 10.2, 25.32], [-13.389, 7.573, 25.32], [-19.07, 13.473, 25.318], [-14.526, 12.169, 25.316], [-15.281, 9.547, 25.311], [-16.038, 6.918, 25.319], [-17.174, 11.509, 25.311], [-8.079, 8.886, 25.319], [-9.974, 10.852, 25.315], [-5.813, 5.387, 27.485], [-7.707, 7.355, 27.485], [-9.601, 9.323, 27.485], [-10.358, 6.699, 27.485], [-11.494, 11.291, 27.485], [-12.252, 8.667, 27.485], [-13.01, 6.043, 27.485], [-13.388, 13.259, 27.485], [-14.146, 10.635, 27.485], [-14.903, 8.011, 27.485], [-16.04, 12.603, 27.485], [-16.797, 9.979, 27.485], [-18.691, 11.947, 27.485], [-13.01, 11.728, 29.698], [-14.903, 13.696, 29.698], [-11.873, 7.136, 29.698], [-17.554, 13.04, 29.698], [-13.767, 9.104, 29.698], [-14.524, 6.48, 29.698], [-10.358, 12.384, 29.698], [-15.661, 11.072, 29.698], [-16.418, 8.448, 29.698], [-7.328, 5.824, 29.698], [-18.312, 10.416, 29.698], [-9.222, 7.792, 29.698], [-11.116, 9.76, 29.698]]}, "structure_relaxed_by_DFT": {"cell_angstrom": [[-4.924, 8.528, 0.0], [-9.848, 0.0, 0.0], [0.0, 0.0, 35.198]], "elements": ["O", "O", "O", "O", "Ge", "Ge", "Ge", "Ge", "O", "O", "O", "O", "O", "O", "O", "O", "Ge", "Ge", "Ge", "Ge", "O", "O", "O", "O", "O", "O", "O", "O", "Ge", "Ge", "Ge", "Ge", "O", "O", "O", "O", "O", "O", "O", "O", "Ge", "Ge", "Ge", "Ge", "O", "O", "O", "O", "O", "O", "O", "O", "Ge", "Ge", "Ge", "Ge", "O", "O", "O", "O", "O", "O", "O", "O", "Ge", "Ge", "Ge", "Ge", "O", "O", "O", "O", "O", "O", "O", "O", "Ge", "Ge", "Ge", "Ge", "O", "O", "O", "O", "O", "O", "O", "O", "Ge", "Ge", "Ge", "Ge", "O", "O", "O", "O", "O", "O", "O", "O", "Ge", "Ge", "Ge", "Ge", "O", "O", "O", "O", "Ir", "Ir", "Ir", "Ir", "Ir", "Ir", "Ir", "Ir", "Ir", "Ir", "Ir", "Ir", "Ir", "Ir", "Ir", "Ir", "Ir", "Ir", "Ir", "Ir", "Ir", "Ir", "Ir", "Ir", "Ir", "Ir", "Ir", "Ir", "Ir", "Ir", "Ir", "Ir", "Ir", "Ir", "Ir", "Ir", "Ir", "Ir", "Ir", "Ir", "Ir", "Ir", "Ir", "Ir", "Ir", "Ir", "Ir", "Ir", "Ir", "Ir", "Ir", "Ir"], "positions_angstrom": [[-6.889, 6.509, 5.597], [-11.812, 6.509, 5.597], [-4.427, 2.244, 5.597], [-9.351, 2.244, 5.597], [-6.109, 7.956, 6.151], [-11.033, 7.956, 6.151], [-3.647, 3.692, 6.151], [-8.571, 3.692, 6.151], [-9.378, 7.963, 5.665], [-14.302, 7.963, 5.665], [-6.916, 3.699, 5.665], [-11.84, 3.699, 5.665], [-2.035, 0.789, 5.5], [-6.959, 0.789, 5.5], [-4.497, 5.053, 5.5], [-9.421, 5.053, 5.5], [-3.617, 0.853, 6.218], [-8.541, 0.853, 6.218], [-6.079, 5.117, 6.218], [-11.003, 5.117, 6.218], [-3.665, 3.722, 7.902], [-8.588, 3.722, 7.902], [-6.127, 7.986, 7.902], [-11.05, 7.986, 7.902], [-3.558, 0.937, 7.98], [-8.482, 0.937, 7.98], [-6.02, 5.201, 7.98], [-10.943, 5.201, 7.98], [-7.49, 8.366, 8.916], [-12.414, 8.366, 8.916], [-5.028, 4.102, 8.916], [-9.952, 4.102, 8.916], [-6.074, 2.77, 9.336], [-10.998, 2.77, 9.336], [-8.536, 7.034, 9.336], [-13.46, 7.034, 9.336], [-1.874, 0.345, 10.434], [-6.797, 0.345, 10.434], [-4.336, 4.609, 10.434], [-9.259, 4.609, 10.434], [-1.106, 1.858, 10.822], [-6.03, 1.858, 10.822], [-3.568, 6.122, 10.822], [-8.492, 6.122, 10.822], [-4.37, 1.641, 11.302], [-9.293, 1.641, 11.302], [-6.831, 5.905, 11.302], [-11.755, 5.905, 11.302], [-1.908, 2.592, 12.193], [-6.832, 2.592, 12.193], [-4.37, 6.856, 12.193], [-9.293, 6.856, 12.193], [-3.562, 2.358, 12.684], [-8.486, 2.358, 12.684], [-6.024, 6.622, 12.684], [-10.948, 6.622, 12.684], [-4.108, 3.924, 13.227], [-9.06, 3.909, 13.233], [-6.553, 8.188, 13.247], [-11.501, 8.186, 13.223], [-3.758, 1.294, 14.063], [-8.686, 1.294, 14.066], [-6.23, 5.549, 14.057], [-11.15, 5.561, 14.066], [-7.642, 8.525, 14.576], [-12.58, 8.508, 14.56], [-5.194, 4.245, 14.56], [-10.134, 4.242, 14.572], [-6.098, 2.804, 14.942], [-11.083, 2.844, 15.004], [-8.568, 7.094, 14.939], [-13.492, 7.074, 14.949], [-1.968, 0.436, 16.093], [-6.861, 0.4, 16.057], [-4.416, 4.674, 16.063], [-9.326, 4.673, 16.055], [-1.33, 2.003, 16.528], [-6.202, 1.963, 16.462], [-3.76, 6.238, 16.472], [-8.681, 6.243, 16.451], [-4.754, 1.656, 17.407], [-9.717, 1.707, 17.454], [-7.223, 5.939, 17.373], [-12.176, 5.891, 17.423], [-2.31, 2.973, 17.6], [-7.216, 2.959, 17.469], [-4.749, 7.264, 17.477], [-9.699, 7.225, 17.468], [-4.816, 1.574, 19.165], [-9.74, 1.572, 19.208], [-7.269, 5.838, 19.128], [-12.195, 5.83, 19.182], [-5.656, 2.931, 19.861], [-10.581, 2.876, 20.008], [-8.103, 7.191, 19.84], [-13.033, 7.19, 19.872], [-5.636, 0.136, 19.696], [-0.71, 0.128, 19.729], [-8.103, 4.41, 19.672], [-3.139, 4.419, 19.827], [-9.722, 7.232, 19.216], [-4.796, 7.233, 19.225], [-7.266, 2.97, 19.214], [-2.34, 2.963, 19.354], [-8.113, 1.562, 19.783], [-3.233, 1.564, 19.867], [-10.57, 5.821, 19.773], [-5.65, 5.81, 19.738], [-13.007, 11.729, 22.997], [-14.902, 13.698, 22.991], [-11.876, 7.139, 22.994], [-17.559, 13.042, 22.985], [-13.762, 9.104, 22.996], [-14.527, 6.479, 22.998], [-10.36, 12.383, 22.99], [-15.657, 11.074, 22.978], [-16.418, 8.444, 22.991], [-7.328, 5.823, 22.999], [-18.312, 10.411, 22.985], [-9.221, 7.79, 22.997], [-11.117, 9.754, 22.995], [-11.872, 12.821, 25.16], [-8.845, 6.26, 25.161], [-10.736, 8.228, 25.158], [-11.497, 5.604, 25.155], [-12.63, 10.199, 25.16], [-13.39, 7.572, 25.16], [-19.072, 13.473, 25.16], [-14.527, 12.168, 25.159], [-15.282, 9.544, 25.153], [-16.04, 6.918, 25.161], [-17.175, 11.508, 25.151], [-8.082, 8.885, 25.16], [-9.977, 10.852, 25.156], [-5.813, 5.386, 27.324], [-7.707, 7.354, 27.324], [-9.601, 9.322, 27.324], [-10.358, 6.698, 27.324], [-11.495, 11.29, 27.324], [-12.252, 8.666, 27.324], [-13.01, 6.042, 27.324], [-13.388, 13.258, 27.324], [-14.146, 10.634, 27.324], [-14.903, 8.01, 27.324], [-16.04, 12.602, 27.324], [-16.797, 9.978, 27.324], [-18.691, 11.946, 27.324], [-13.01, 11.727, 29.538], [-14.903, 13.695, 29.538], [-11.873, 7.135, 29.538], [-17.555, 13.039, 29.538], [-13.767, 9.103, 29.538], [-14.525, 6.479, 29.538], [-10.358, 12.383, 29.538], [-15.661, 11.071, 29.538], [-16.418, 8.447, 29.538], [-7.328, 5.823, 29.538], [-18.312, 10.415, 29.538], [-9.222, 7.791, 29.538], [-11.116, 9.759, 29.538]]}, "run_times": ["search of a film's placings with PET-MAD (160 atoms): 118 s on 16 vCPUs (AMD EPYC).", "r²SCAN+rVV10 relaxation of a slab, 5 runs (52 to 160 atoms): 36 to 544 s each on 16 vCPUs (AMD EPYC, Intel Xeon).", "r²SCAN+rVV10 levels of a slab (160 atoms): 178 s on 16 vCPUs (AMD EPYC)."]}